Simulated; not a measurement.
{"formula": "CsRu(NH3)6(ClO4)2Cl2", "space_group": "R-3", "property": "refractive index and optical absorption", "method": {"name": "r²SCAN+rVV10 by independent particles, moved to HSE06's gap, without excitons, local fields, phonons or spin–orbit coupling", "program": "dft", "known_error": "We have no test on magnets, and in our tests on 54 other crystals with direct gaps over 1.2 eV, it missed the refractive index measured below the gap by 3% on average."}, "notes": ["The onsets share the error of HSE06's gap. In our one test on a magnet of a 4d or 5d metal HSE06's gap was about 2 eV wider than the measured one, and in 44 magnetic insulators of 3d metals it missed by 0.7 eV on average.", "Coordinates of k are in the reciprocal axes of the conventional cell.", "The remaining notes are on the crystal's structure and ground state.", "Without a U, the gap in r²SCAN+rVV10 of a compound with moments on an open d shell can be several times too narrow.", "r²SCAN+rVV10 can choose the wrong magnetic order, or give one to a crystal that really has none."], "caution": "Some of these results are doubtful; see the notes after them.", "structure": {"cell": {"a": 7.268, "c": 27.023}, "sites": [["Cs", "3a", 0, 0, 0], ["Ru", "3b", 0, 0, 0.5], ["O", "6c", 0, 0, 0.3655], ["O", "18f", 0.0687, 0.2125, 0.7062], ["N", "18f", 0.0614, 0.5757, 0.1227], ["H", "18f", 0.0332, 0.3307, 0.5507], ["H", "18f", 0.0725, 0.5371, 0.8598], ["H", "18f", 0.0666, 0.5149, 0.0891], ["Cl", "6c", 0, 0, 0.1295], ["Cl", "6c", 0, 0, 0.3118]], "relaxed_in": "r²SCAN+rVV10", "starting_structure": "a measured one from the Crystallography Open Database"}, "values": {"refractive_index_at_long_wavelengths": 1.6, "electronic_permittivity": 2.56, "refractive_index_at_589_nm": 1.61, "refractive_index_at_589_nm_by_polarisation": {"across c": 1.62, "along c": 1.61}, "birefringence_at_long_wavelengths": 0.006, "birefringence_at_589_nm": 0.007, "abbe_number": 61, "onset_of_direct_absorption_at_1_per_μm_eV": 4.55, "onset_above_band_gap_eV": 1.78, "onset_of_direct_absorption_at_10_per_μm_eV": 7.97, "direct_absorption_at_589_nm_per_μm": 0, "efficiency_of_an_ideal_solar_cell_0.5_μm_thick_by_direct_absorption_percent": 0.1}, "ground_state": {"method": "r²SCAN+rVV10", "program": "dft", "energy_above_hull_meV_per_atom": 403, "magnetic_order": "ferromagnetic", "kind_of_order_is_decided_in_this_method": false}, "notes_on_the_results": {"notes": ["Every transition is moved up by 1.83 eV, which makes the least direct gap 2.78 eV, as in HSE06. That is also its band gap, to within 0.02 eV.", "The transition across r²SCAN+rVV10's least direct gap, at the zone-boundary point k = (0, 0.5, 1), is forbidden or nearly so: its Kane energy 2|p|²/m is under 0.01 eV. No transition at that point up to 3.0 eV higher has a mean Kane energy of 1 eV.", "Direct absorption that is under 1 per μm, but can still matter in a thick piece, begins at the least direct gap of 2.78 eV.", "The polarisations' onsets lie close together: their spread, from where one reaches 1 per μm to where all do, is 0.04 eV.", "Up to 10 eV, the mean ε₂, smoothed by 0.1 eV, has peaks of 0.16 at 4.7 eV and 4.6 at 9.3 eV.", "Sunlight (AM1.5G) offers 3.3 mA/cm² above the band gap of 2.77 eV, of which a film 500 nm thick on a mirror, with no reflection at its front, absorbs 0.1. With only the radiative loss of a perfect absorber with that gap, a film's efficiency would be 0.1%. That is as uncertain as the absorption near the edge.", "The shift exceeds the gap that it corrects, so the strength of the absorption near the edge is uncertain. Where that absorption is strong, the index is uncertain too, even at long wavelengths. In a magnet one shift for all transitions is crude, and those within an ion's own shell, which colour many such crystals, are missing. Local fields would lower the index and the absorption most for light polarised perpendicular to its layers. In our tests on four layered semiconductors, that index less the one within the layers was 0.2 to 0.6 too high, so a large birefringence may be half the real one, and a small one many times too small or of the wrong sign.", "The remaining notes are on the crystal's structure and ground state.", "The magnetic order is undecided, since the lowest states are too close to rank with confidence. The spins lie 7.3 Å or more apart and hardly couple, so they would be paramagnetic at all but the lowest temperatures.", "The ground state leaves out spin–orbit coupling, which is strong on Ru, and can change or remove the moments, and with them the order and any gap."]}, "run_times": {"this_property": ["HSE06 single point with band energies (38 atoms, 25 k-points, bands at 3 k-points, spin-polarised): 49 s on 16 vCPUs (AMD EPYC).", "r²SCAN+rVV10 single point with independent-particle optics (38 atoms, 100 k-points, 177 bands, k·p interpolation between the k-points, spin-polarised): 56 s on 16 vCPUs (AMD EPYC).", "r²SCAN+rVV10 single point with independent-particle optics (38 atoms, 100 k-points, 1 k-point for the optics, 52 empty bands, spin-polarised): 51 s on 16 vCPUs (AMD EPYC).", "Together these used 42 vCPU-minutes."]}}